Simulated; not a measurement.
{"formula": "CaAu3Al7", "space_group": "R-3c", "property": "surface energy and work function", "of": {"face": "(1 0 -1 1)", "termination": "half a plane of AuAl, with Al at 0.55 Å beneath it as cut"}, "method": {"name": "r²SCAN on a slab", "program": "dft", "known_error": "In our r²SCAN tests, work functions were 0.2 eV too low on average and up to 0.7 (37 faces of 16 crystals), and five elements' mean surface energies within 21% of measurement; compounds' are untested."}, "notes": ["The surface stress is rough: in our test on one face of a metal, it went from 0.8 to 1.9 N/m with the mesh and the thickness.", "The cut leaves half of one plane on each side, and a face that ends in a whole plane can have very different values.", "The cut breaks 13.3 Al–Al (2.79 to 2.92 Å), 13.3 Au–Al (2.59 to 2.66 Å), 10.0 Ca–Al (3.34 to 3.36 Å) and 5.0 Ca–Au (3.24 Å) bonds per nm², for the two new faces together.", "The slab is bare and stoichiometric. A learned potential (PET-OMat) chose its cut and starting positions, from which r²SCAN relaxed it. A reconstruction may have been missed, and no other thickness was tried.", "The values leave out spin–orbit coupling."], "caution": "Some of these results are doubtful; see the notes after them.", "values": {"surface_energy_J_per_m2": 1.26, "work_function_eV": 4.07, "tensile_surface_stress_averaged_over_directions_N_per_m": -0.2, "outer_atoms_move_out_from_slab_middle_A": {"Au": -0.2, "Al": -0.23}}, "structure": {"cell": {"a": 8.05, "c": 21.233}, "sites": [["Ca", "6b", 0, 0, 0], ["Au", "18e", 0.3254, 0, 0.25], ["Al", "6a", 0, 0, 0.25], ["Al", "36f", 0.0098, 0.2048, 0.1377]], "relaxed_in": "r²SCAN", "starting_structure": "a calculated one from the Materials Cloud three-dimensional crystals database, as copied in the data set Massive Atomic Diversity", "slab": {"atoms": 88, "thickness_A": 13.2, "surface_cell": {"a": 8.05, "b": 14.9, "gamma": 90.0}}}, "ground_state": {"method": "r²SCAN", "program": "dft", "energy_above_hull_meV_per_atom": 13, "magnetic_order": "none"}, "notes_on_the_results": {"notes": ["Relaxing forms new Al–Al bonds of 2.70 Å in place of severed ones.", "It moves Al atoms by up to 1.2 Å, so the values are of a face that has rearranged, and may no longer end as it was cut.", "Another cut of this face gives 1.21 J/m², as the mean of its two sides.", "Another cut of this face gives 1.22 J/m², as the mean of its two sides."]}, "run_times": {"this_property": ["The learned potential PET-OMat, first guess at the structure, which DFT may not use (22 atoms): 9 s on 4 vCPUs (AMD EPYC).", "The learned potential PET-OMat, screening and relaxations of candidate slabs, 3 runs (at most 112 atoms): from 2.0 min (1 face) to 6.0 min (14 faces) on 16 vCPUs (AMD EPYC), summing to 10 min.", "r²SCAN relaxation in a fixed cell, 7 runs (cell with vacuum): from 39 s (44 atoms, 25 k-points, 5 steps) to 2.5 min (66 atoms, 15 k-points, 6 steps) on 16 vCPUs (AMD EPYC), summing to 14 min.", "r²SCAN single point, 12 runs: from 34 s (22 atoms, 490 k-points) to 2.4 min (66 atoms, 28 k-points, cell with vacuum) on 16 vCPUs (AMD EPYC), summing to 20 min.", "Together these used 12 vCPU-hours.", "These runs were for 7 cuts of its faces together."]}}